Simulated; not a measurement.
{"film": "amorphous In–Zn oxide (In:Zn = 5:1)", "defect": "an oxygen vacancy", "method": "Plane-wave PAW DFT in VASP 6.6.1, with the potentials In_d, Ga_d_GW, Zn, O and H, at 450 eV, in a periodic amorphous cell of about 72 metal atoms, made self-consistent at the one k-point (¼, ¼, ¼). Each run begins with a rough one in PBEsol, which in a charged cell gives a BRMIX warning, as it starts from neutral atoms. Every run is a single point at a structure that r²SCAN relaxed in our DFT code, in a cell that a learned potential had quenched. A defect's structure is a minimum from a search about one site. It needn't be the lowest there, nor its charge the stable one. The cell has one defect for about 100 O, and a uniform background cancels any charge. Its O are matched to the perfect film's by the least movement, which also names any vacant site, and a distance from the defect is from the nearest of that site and its H. r²SCAN and LAK are meta-GGAs, and HSE06 is a screened hybrid. A quadrupole coupling, as NMR sees it, is C_Q = eQV_zz/h, where V_zz is the largest principal value in size of the electric field gradient at the nucleus, with the atoms at rest and no spin. η is that tensor's asymmetry, from 0 to 1, and near 1 the sign of C_Q means little. Q is 2.85783 for ²H, −25.58 for ¹⁷O, 772 for ¹¹⁵In, 107 for ⁷¹Ga and 122 for ⁶⁷Zn, in mb (Pyykkö, Mol. Phys. 116, 1328, 2018), the last good to 8%. The cores are frozen, so their polarisation is left out. The atoms described are any H, any hydroxyl's O, the nearest metal to any H on metal and, where electrons are trapped, the nearby metal or pair of metals whose spheres gain most s electrons in r²SCAN. Beside an H, those must also match the metals that hold the electrons in our DFT code. If that leaves no O or no metal, the most changed one is added, which is that within 4 Å whose 1s level the defect moves most, up or down. In, Ga and Zn count as bonded to O within 2.65, 2.35 and 2.5 Å, and to H within 2.45, 2.2 and 2.25, and H to O within 1.3.", "film's_making": "The film is modelled by 7 cubic, periodic and stoichiometric cells of 174 atoms, with no surface and no hydrogen of their own. A learned potential cooled each from a melt, at 30 K/ps from 1,900 to 700 K, at no pressure. Most compositions were cooled more slowly, but those like this one then tend to crystallise. 1 more of this film's cells was dropped for beginning to crystallise. r²SCAN relaxed the cells to zero pressure, though a cube keeps a shear stress of about 1 GPa, and aged them: it put a vacancy (neutral, and +2) or a proton at each O, or a hydride beside each metal atom, relaxed, undid that and relaxed again, and kept any form that was over 0.04 eV lower with no O–O or metal–metal bond. A wider search can still find lower ones. A sputtered or ALD film isn't made so, and its structure may differ.", "known_errors": "Against PySCF's r²SCAN with all electrons in 11 small molecules, the gradients at In, Ga and Zn were on average 10 to 12% too small with the usual potentials, and 2 to 4% with semicore ones, which free the next s and p shells. With either they were about 4% too small at O, and 3% too large at H. In four cells of amorphous InGaZnO₄, semicore potentials raised In's by 10%, Ga's by 9% and Zn's by 4%. No value here is corrected for that. In five defects' cells with the usual potentials, a cutoff of 600 eV or four k-points moved an element's in r²SCAN by under 1% on average. No larger cell was tried, and no second code has repeated a film.", "lab_check": "Against seven measured couplings of Zn, Ga and O in crystalline oxides and hydroxides, r²SCAN's median miss was 20%, which misses our bar of 15%, LAK's 20% and HSE06's 18%. r²SCAN's were 20 to 26% too small at three Ga, 43% at the one Zn, and up to 17% too large at three O. With semicore potentials, which we tried afterwards, its median miss was 18%. We found none at In or H, or in a film.", "series": "Quadrupole couplings: oxygen vacancies in amorphous In–Zn oxide (In:Zn = 5:1)", "cell": {"name": "cell 2, site 81", "atoms_with_no_defect": "In60 Zn12 O102", "side_Å": 13.31, "film's_density_g/cm³": 6.63}, "charge": "+2", "metals_about_the_vacant_site_in_the_perfect_film": "In4", "atoms_within_4_Å_of_the_defect_or_described_below,_by_their_numbers_in_this_cell,_xyz_in_Å": "the vacant site: 0.00 0.00 0.00; O 152: 1.55 -0.79 0.42; O 151: -0.72 1.59 0.54; In 57: -0.04 -0.98 1.91; In 30: 0.52 -1.77 -1.21; O 131: -1.45 -1.76 0.39; In 17: -0.65 1.62 -1.53; In 45: 1.45 1.57 0.91; O 119: 0.38 0.00 -2.47; O 134: 1.16 0.56 2.78; O 144: 1.86 2.23 -1.09; O 96: -2.40 0.54 -2.14; O 110: -1.51 0.07 2.92; In 47: -3.14 -1.16 -0.71; In 40: -2.68 1.49 1.77; O 140: -1.00 -2.32 -2.63; O 162: -3.84 0.68 0.12; O 98: -0.25 -2.92 2.67; O 92: 0.94 -3.82 -0.58; In 11: 3.64 -1.20 1.13", "about_this_form": ["The perfect film here is a lower form of the cell, to which the search for this defect led.", "The film doesn't go back once this defect is undone, so its changes include a lasting rearrangement."], "nuclei": [{"nucleus": "¹⁷O of atom 152", "is": "the most changed O within 4 Å", "neighbours_(and_how_many_O_each_metal_has)": "In at 2.17 Å (6 O), In at 2.19 Å (5 O), In at 2.25 Å (5 O), In at 2.41 Å (6 O)", "from_the_defect_Å": 1.79, "in_the_perfect_film": "In at 2.07 Å (5 O), In at 2.10 Å (6 O), In at 2.20 Å (6 O)", "moved_from_there_Å": 1.12, "in_the_perfect_film_in_r²SCAN": {"C_Q_MHz": 3.96, "η": 0.84}, "C_Q_MHz": {"r²SCAN": -3.3, "LAK": -3.16, "HSE06": -3.5}, "η": {"r²SCAN": 0.67, "LAK": 0.65, "HSE06": 0.69}}, {"nucleus": "¹¹⁵In of atom 11", "is": "the most changed metal within 4 Å", "neighbours": "O at 2.10, 2.13, 2.25, 2.32 and 2.38 Å; nearest metal In at 3.32 Å", "from_the_defect_Å": 4.0, "in_the_perfect_film": "O at 2.10, 2.12, 2.15, 2.15, 2.27 and 2.41 Å; nearest metal In at 3.04 Å", "moved_from_there_Å": 0.55, "in_the_perfect_film_in_r²SCAN": {"C_Q_MHz": -113, "η": 0.32}, "C_Q_MHz": {"r²SCAN": -234, "LAK": -232, "HSE06": -246}, "η": {"r²SCAN": 0.61, "LAK": 0.6, "HSE06": 0.61}}], "other_atoms_within_4_Å": {"columns": "the atom (and its neighbours), its distance from the defect in Å, C_Q in MHz in the perfect film in r²SCAN, the same here in r²SCAN, LAK and HSE06, and η here in r²SCAN", "rows": ["O 151 (In3, was In4) 1.83 3.33 4.65 4.23 4.97 0.15", "In 57 (5 O) 2.15 -99 244 239 256 0.13", "In 30 (6 O) 2.21 167 173 173 181 0.37", "O 131 (In4, was In3) 2.31 5.01 4.33 4.10 4.57 0.72", "In 17 (5 O, was 6 O) 2.32 -174 -222 -220 -237 0.77", "In 45 (6 O, was 5 O) 2.32 -139 279 277 295 0.18", "O 119 (In3Zn) 2.50 -2.50 2.45 2.37 2.51 0.57", "O 134 (In3Zn) 3.06 1.83 -2.59 -2.50 -2.71 0.96", "O 144 (In3Zn) 3.10 5.79 5.92 5.51 6.20 0.19", "O 96 (In4) 3.26 1.89 1.80 1.59 1.99 0.67", "O 110 (In3Zn) 3.29 -1.57 -0.87 -0.80 1.02 0.93", "In 47 (5 O, was 4 O) 3.42 319 281 279 298 1.00", "In 40 (6 O) 3.54 106 170 169 177 0.71", "O 140 (In3Zn) 3.64 -2.14 -2.35 -2.24 -2.43 0.37", "O 162 (In4) 3.90 -1.08 -1.30 -1.31 -1.29 0.67", "O 98 (In4) 3.97 4.04 2.44 2.26 2.55 0.45", "O 92 (In4) 3.97 -0.52 -1.03 -0.99 -1.04 0.39"]}, "run_times": ["r²SCAN ground state, with core levels and field gradients, in VASP, 2 runs (173 to 174 atoms): 698 to 814 s each on 16 vCPUs (AMD EPYC).", "LAK ground state, with core levels and field gradients, in VASP (173 atoms): 1,222 s on 16 vCPUs (AMD EPYC).", "HSE06 ground state, with core levels and field gradients, in VASP (173 atoms): 2,573 s on 16 vCPUs (Intel Xeon)."]}